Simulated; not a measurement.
{"formula": "ZnCo2Cl6", "space_group": "C2/c", "property": "magnetic ground state among collinear orders", "method": {"name": "r²SCAN+U+rVV10 (U = 2.3 eV on Co)", "program": "dft", "known_error": "On oxides and halides with a U in our tests, it told rightly whether a magnet has a net moment or is an antiferromagnet in 158 of 184, missed measured ordered moments by 0.3 μB on average, and gave an order to 10 of 11 that really have none. Its competing phases and elements may have used any of our builds. Put on one zero, their energies agreed within 0.13 meV per atom in nine of ten, but about one magnetic run in fifty ended in another state."}, "notes": ["The moments are spins alone, and a site's is that within a sphere whose radius is about 0.4 of its atom's shortest bond.", "A label such as Cl1 counts that element's sites, in the structure's order.", "In our tests on five chlorides and bromides, the gap in r²SCAN with a U was up to 1.5 eV too narrow."], "caution": "Some of these results are doubtful; see the notes after them.", "structure": {"cell": {"a": 12.886, "b": 13.092, "c": 5.854, "beta": 116.8}, "sites": [["Zn", "4e", 0, 0.1855, 0.25], ["Co", "8f", 0.1972, 0.4157, 0.3276], ["Cl", "8f", 0.1135, 0.0886, 0.5976], ["Cl", "8f", 0.1191, 0.2666, 0.1192], ["Cl", "8f", 0.1398, 0.4262, 0.6436]], "relaxed_in": "r²SCAN+U+rVV10 (U = 2.3 eV on Co)", "starting_structure": "a calculated one from the Alexandria database"}, "values": {"magnetic_order": "antiferromagnetic", "kind_of_order_is_decided_in_this_method": true, "net_moment_μB_per_formula_unit": 0.0, "site_moments_μB": {"Co": [2.59, -2.59], "Cl1": [0.04, -0.04], "Cl2": [0.04, -0.04]}, "list_of_orders": [{"order": "the ground state's order (spins opposed in all of the Co–Co pairs at 3.67 Å, all at 4.72 Å and none at 4.74 Å)", "energy_meV_per_magnetic_atom": -7.1}, {"order": "spins opposed in all of the Co–Co pairs at 3.67 Å, none at 4.72 Å and all at 4.74 Å", "energy_meV_per_magnetic_atom": -7.0}, {"order": "spins opposed in all of the Co–Co pairs at 3.67 Å, all at 4.72 Å and all at 4.74 Å", "energy_meV_per_magnetic_atom": -6.6}, {"order": "spins opposed in all of the Co–Co pairs at 3.67 Å, none at 4.72 Å and none at 4.74 Å", "energy_meV_per_magnetic_atom": -6.5}, {"order": "parallel spins", "energy_meV_per_magnetic_atom": 0}]}, "ground_state": {"method": "r²SCAN+U+rVV10", "program": "dft", "energy_above_hull_meV_per_atom": 62}, "notes_on_the_results": {"notes": ["By their coarse meshes of k-points, the list's energies can be several meV off.", "The crystal's relaxation moved far from the starting structure.", "Spins are opposed in all of the Co–Co pairs at 3.67 Å and in all at 4.72 Å. The spins form alternating (010) layers, 2.2 to 4.3 Å apart.", "This is the lowest state found from 16 collinear starts. The list's distances and energies, per Co, are from rougher runs with fewer k-points, on the structure relaxed from parallel spins. With the full k-points, and relaxed only where that promised a gain, this state lies 7.1 meV per Co below parallel spins. Relaxing this order promised next to no gain, so its structure is the one to which the parallel start relaxed. The list leaves out further states, from −3.9 up.", "The electrons with a U may settle in several states, and this is the lowest that a search found in this cell."]}}